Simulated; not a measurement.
{"formula": "BaS", "space_group": "Fm-3m", "property": "the gap and the moments in a hybrid functional", "method": {"name": "a hybrid functional, starting from the crystal as relaxed in r²SCAN+rVV10", "program": "dft", "settings": {"hybrid": "r2SCANh"}, "run_in": "r²SCANh", "as_run": ["The DFT code calculated the crystal as relaxed in r²SCAN+rVV10, with no atom moved, in r²SCANh, which has 10% exact exchange at every range, with the rest of exchange and correlation from r²SCAN."], "in_general": "Bands and any moments are made self-consistent in the hybrid from the ground state's magnetic order, with atoms held and without spin–orbit coupling. The less a crystal screens, the more exact exchange it needs. In our tests against 125 nonmagnetic solids' measured gaps, HSE06 was mostly nearer where PBE0 gave under 5 eV, which averaged 0.5 too wide. PBE0 was nearer above. Beyond 6.5 eV both fell short. The DFT code gives the levels and the moments, and our own scripts find the band edges among them."}, "notes": ["The DFT code calculated the crystal as relaxed in r²SCAN+rVV10, with no atom moved, in r²SCANh, which has 10% exact exchange at every range, with the rest of exchange and correlation from r²SCAN."], "values": {"band_gap_by_r²SCANh_in_eV": 3.13}, "structure": {"cell": {"a": 6.392}, "sites": [["Ba", "4a", 0, 0, 0], ["S", "4b", 0.5, 0.5, 0.5]], "relaxed_in": "r²SCAN+rVV10", "starting_structure": "a measured one from the Crystallography Open Database"}, "notes_on_the_results": {"notes": ["Band gap (r²SCANh): 3.13 eV, indirect, from Γ to X. The least direct gap is 3.25 eV, at X. r²SCAN+rVV10's own gap is 2.50 eV, and its least direct gap is 2.61 eV."]}, "run_times": {"this_calculation": ["r²SCANh single point with band energies (2 atoms, 5×5×5 k-mesh, bands at 3 k-points): 6 s on 16 vCPUs (AMD EPYC)."]}}